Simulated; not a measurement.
{"formula": "C12H8CuN10", "space_group": "P2_1/c", "property": "orbital make-up of the electronic states", "method": {"name": "r²SCAN+rVV10, with Löwdin's projections of the states", "program": "our DFT code", "known_error": "In our tests on 61 crystals, our DFT code and VASP agreed within 0.05 eV on a centre and 1 point on a share nine times in ten, but another choice of orbitals often changes a share by 10 to 60% of itself, and typically moves a centre by 0.1 eV, or by 0.3 for an early metal's d and 0.7 for a metal's p."}, "notes": ["Our DFT code projects the states on free atoms' orbitals, made orthogonal by Löwdin's method, and our own script averages over energy, so counts and shares are approximate.", "A shell's centre is the mean energy of the middle 80% of its filled states, over all its element's atoms, and its marks are the means around their 10% and 90% points. Its count includes its share of the bonds, so a formally empty shell has one too.", "What a shell has below the lowest energy that is counted, as in the 2s bands of N, O and F, is left out, so its count can be short.", "Energies are from the valence-band top, and states are counted down to −12 eV. A shell may have gaps between its marks, so its centre is a mean and needn't be a level. Weight in a distant band can pull a mark far out, and the centre too.", "The shares of the highest filled and the lowest empty state are means over any states that are degenerate with them. Those within 0.3 eV can differ, since a flatter band nearby can outweigh that state.", "The rest of the states lies in shells that aren't named, such as most elements' outer s, or in no orbital, as between the atoms. Most metals' empty p shells aren't projected on, so their neighbours' counts and shares take in part of that weight.", "The remaining notes are on the crystal's structure and ground state.", "Without a U, the gap in r²SCAN+rVV10 of a compound with moments on an open d shell can be several times too narrow.", "r²SCAN+rVV10 can choose the wrong magnetic order, or give one to a crystal that really has none."], "caution": "The crystal's structure or ground state is in some doubt; see the notes after the results.", "structure": {"cell": {"a": 7.109, "b": 12.888, "c": 7.52, "beta": 99.94}, "sites": [["Cu", "2a", 0, 0, 0], ["C", "4e", 0.0532, 0.2256, 0.0135], ["C", "4e", 0.213, 0.5631, 0.1901], ["C", "4e", 0.2509, 0.5782, 0.8917], ["C", "4e", 0.3249, 0.1808, 0.5865], ["C", "4e", 0.3358, 0.1362, 0.0773], ["C", "4e", 0.4332, 0.2291, 0.1069], ["N", "4e", 0.1349, 0.1819, 0.5385], ["N", "4e", 0.1455, 0.1349, 0.0316], ["N", "4e", 0.1545, 0.546, 0.323], ["N", "4e", 0.2271, 0.5764, 0.7337], ["N", "4e", 0.3056, 0.5868, 0.064], ["H", "4e", 0.1008, 0.7215, 0.5257], ["H", "4e", 0.392, 0.1054, 0.6093], ["H", "4e", 0.4062, 0.0614, 0.0913], ["H", "4e", 0.4131, 0.7312, 0.3543]], "relaxed_in": "r²SCAN+rVV10", "starting_structure": "a measured one from the Crystallography Open Database"}, "values": {"filled_shells": {"Cu 3d": {"electrons_per_atom": 9.2, "centre_eV": -2.12, "lower_mark_eV": -4.9, "upper_mark_eV": -0.4}, "C 2p": {"electrons_per_atom": 2.4, "centre_eV": -5.33, "lower_mark_eV": -9.8, "upper_mark_eV": -2.1}, "N 2p": {"electrons_per_atom": 3.7, "centre_eV": -3.94, "lower_mark_eV": -9.1, "upper_mark_eV": -0.7}, "H 1s": {"electrons_per_atom": 0.7, "centre_eV": -6.34, "lower_mark_eV": -9.9, "upper_mark_eV": -3.2}}, "shares_within_0.3_eV_of_the_valence_band_top_percent": {"Cu 3d": 46, "N 2p": 35, "C 2p": 5, "H 1s": 1, "the rest": 12}, "shares_within_0.3_eV_of_the_conduction_band_bottom_percent": {"Cu 3d": 61, "N 2p": 21, "C 2p": 3, "H 1s": 1, "the rest": 14}, "shares_of_the_highest_filled_state_percent": {"Cu 3d": 63, "N 2p": 22, "C 2p": 5, "the rest": 10}, "shares_of_the_lowest_empty_state_percent": {"Cu 3d": 61, "N 2p": 21, "C 2p": 3, "H 1s": 2, "the rest": 14}, "other_spins_edge_below_the_valence_band_top_eV": 0.23, "other_spins_edge_above_the_conduction_band_bottom_eV": 1.06, "top_and_bottom_have_opposite_spins": false}, "ground_state": {"method": "r²SCAN+rVV10", "program": "our DFT code", "energy_above_hull_meV_per_atom": 310, "magnetic_order": "ferromagnetic", "kind_of_order_is_decided_in_this_method": false}, "notes_on_the_results": {"notes": ["The remaining notes are on the crystal's structure and ground state.", "Its volume ends 7% smaller than in the measured structure from which it began. The calculation leaves out thermal and zero-point expansion.", "The magnetic order is undecided, since the lowest states are too close to rank with confidence. The spins lie 7.1 Å or more apart and hardly couple, so they would be paramagnetic at all but the lowest temperatures."]}, "run_times": {"this_property": ["Our DFT code, r²SCAN+rVV10 single point with density of states (62 atoms, 48 k-points, 320-point k-mesh for the density of states, spin-polarised): 5.2 min on 16 vCPUs (AMD EPYC)."]}}